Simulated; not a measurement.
{"formula": "Pd3GeBi2", "space_group": "Cmc2_1", "property": "orbital make-up of the electronic states", "method": {"name": "r²SCAN, with Löwdin's projections of the states", "program": "our DFT code", "known_error": "In our tests on 61 crystals, our DFT code and VASP agreed within 0.05 eV on a centre and 1 point on a share nine times in ten, but another choice of orbitals often changes a share by 10 to 60% of itself, and typically moves a centre by 0.1 eV, or by 0.3 for an early metal's d and 0.7 for a metal's p."}, "notes": ["Our DFT code projects the states on free atoms' orbitals, made orthogonal by Löwdin's method, and our own script averages over energy, so counts and shares are approximate.", "A shell's centre is the mean energy of the middle 80% of its filled states, over all its element's atoms, and its marks are the means around their 10% and 90% points. Its count includes its share of the bonds, so a formally empty shell has one too.", "Energies are from the Fermi level, and states are counted down to −12 eV, or −17 for Ge 4s, Ge 4p, Bi 6s and Bi 6p. A shell may have gaps between its marks, so its centre is a mean and needn't be a level. Weight in a distant band can pull a mark far out, and the centre too.", "Densities of states are of both spins, and are converged to about 5%, except beside narrow peaks and in dips. Those at the Fermi level are averaged over about 0.1 eV, so beside a steep edge they take in its tail.", "The rest of the states lies in shells that aren't named, such as most elements' outer s, or in no orbital, as between the atoms. Most metals' empty p shells aren't projected on, so their neighbours' counts and shares take in part of that weight.", "These states are calculated without spin–orbit coupling, which would split Bi 6p."], "structure": {"cell": {"a": 12.043, "b": 6.871, "c": 5.893}, "sites": [["Pd", "4a", 0, 0.0561, 0], ["Pd", "8b", 0.1216, 0.4524, 0.0223], ["Ge", "4a", 0, 0.3, 0.3197], ["Bi", "8b", 0.172, 0.1707, 0.6989]], "relaxed_in": "r²SCAN", "starting_structure": "a calculated one from the Alexandria database"}, "values": {"filled_shells": {"Pd 4d": {"electrons_per_atom": 9.3, "centre_eV": -3.45, "lower_mark_eV": -5.0, "upper_mark_eV": -1.9}, "Ge 4s": {"electrons_per_atom": 1.5, "centre_eV": -8.99, "lower_mark_eV": -10.4, "upper_mark_eV": -2.4}, "Ge 4p": {"electrons_per_atom": 2.7, "centre_eV": -3.81, "lower_mark_eV": -6.3, "upper_mark_eV": -0.8}, "Bi 6s": {"electrons_per_atom": 1.8, "centre_eV": -11.1, "lower_mark_eV": -12.5, "upper_mark_eV": -4.5}, "Bi 6p": {"electrons_per_atom": 3.1, "centre_eV": -3.37, "lower_mark_eV": -5.9, "upper_mark_eV": -0.7}}, "states_at_the_fermi_level_per_eV_per_atom": 0.31, "mean_states_per_eV_per_atom_in_ranges_from_the_fermi_level": {"−1.5 to 0 eV": 0.45, "−0.3 to 0 eV": 0.34, "0 to 0.3 eV": 0.42, "0 to 1.5 eV": 0.39}, "shares_at_the_fermi_level_percent": {"Bi 6p": 40, "Pd 4d": 31, "Ge 4p": 13, "Ge 4s": 4, "Bi 6s": 4, "the rest": 7}, "states_at_the_fermi_level_per_eV_per_atom_of_its_element": {"Pd 4d": 0.19, "Ge 4s": 0.083, "Ge 4p": 0.25, "Bi 6s": 0.037, "Bi 6p": 0.38}}, "ground_state": {"method": "r²SCAN", "program": "our DFT code", "energy_above_hull_meV_per_atom": 40, "magnetic_order": "none"}, "notes_on_the_results": {"notes": ["Within 1.5 eV of the Fermi level the density of states, per eV and atom and averaged over about 0.1 eV, is highest (0.66) at −0.95 eV. Within 1.5 eV of the Fermi level it is lowest (0.31) at −0.05 eV.", "The remaining notes are on the crystal's structure and ground state.", "Spin–orbit coupling takes the ground state's density of states at the Fermi level from 0.31 to 0.38 per eV per atom."]}, "run_times": {"this_property": ["Our DFT code, r²SCAN single point with density of states (12 atoms, 6×6×6 k-mesh, 11×11×11 k-mesh for the density of states): 54 s on 16 vCPUs (AMD EPYC)."]}}